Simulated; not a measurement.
{"formula": "Gd2V2O7", "space_group": "C2", "property": "infrared spectrum", "method": {"name": "r²SCAN+U (U = 1 eV on V), from the harmonic vibrations at Γ and the Born charges, with those charges from Berry phases, and with the electronic permittivity in HSE06", "program": "dft", "known_error": "In our tests of r²SCAN on 200 measured infrared and Raman lines of 41 crystals, half of the frequencies were within 1.6% and nine in ten within 7%, soft ones worst, but no intensity was compared with a measurement; none of those tests was on a magnet."}, "notes": ["In our tests HSE06's electronic permittivity was 5% below the measured one in MnO, and 7 to 25% below PBEsol+U's in four oxides.", "By symmetry, the optical modes are 14A + 16B, seen in both Raman and infrared spectra.", "Only a few kinds of bond are examined in naming a mode's motion, so it may also stretch others.", "The lines are at their harmonic, transverse frequencies, and a negative one is imaginary. Stability away from Γ wasn't calculated. Intensities are areas, averaged over directions and for a mole of the formula as it's written. A relative one has the largest as 100. Brackets give the direction of the field that is absorbed. Only the main shares of the kinetic energy are given.", "The remaining notes are on the crystal's structure and ground state.", "The crystal's structure is within 0.1 Å of space group C2/m.", "In our tests on oxides, the gap in r²SCAN with a U missed measured ones by 0.5 eV on average, and was about as often too wide as too narrow.", "r²SCAN+U can choose the wrong magnetic order, or give one to a crystal that really has none.", "With a U, an order of the d orbitals can distort a crystal far more than it really does."], "caution": "Some of these results are doubtful; see the notes after them.", "values": {"infrared_active_lines": 30, "strongest_line_cm-1": null, "as_calculated_for_the_unstable_structure": {"strongest_line_cm-1": 523, "its_intensity_km_per_mol": 3787, "total_intensity_km_per_mol": 18585, "highest_polar_longitudinal_frequency_cm-1": 851, "lines": [{"frequency_cm-1": -200, "symmetry": "B (⊥ b)", "relative_intensity": 57, "raman_active": true, "kinetic_energy": "O 76%, V 20%", "motion": "bends V₂O₇ groups"}, {"frequency_cm-1": 75, "symmetry": "B (⊥ b)", "relative_intensity": 0, "raman_active": true, "kinetic_energy": "O 63%, V 30%", "motion": "bends V₂O₇ groups"}, {"frequency_cm-1": 88, "symmetry": "B (⊥ b)", "relative_intensity": 0, "raman_active": true, "kinetic_energy": "Gd 93%"}, {"frequency_cm-1": 126, "symmetry": "B (⊥ b)", "relative_intensity": 0, "raman_active": true, "kinetic_energy": "O 68%, V 24%", "motion": "turns V₂O₇ groups"}, {"frequency_cm-1": 129, "symmetry": "A (∥ b)", "relative_intensity": 0, "raman_active": true, "kinetic_energy": "Gd 84%"}, {"frequency_cm-1": 152, "symmetry": "A (∥ b)", "relative_intensity": 5, "raman_active": true, "kinetic_energy": "O 66%, Gd 23%"}, {"frequency_cm-1": 160, "symmetry": "B (⊥ b)", "relative_intensity": 2, "raman_active": true, "kinetic_energy": "Gd 77%, O 18%"}, {"frequency_cm-1": 165, "symmetry": "B (⊥ b)", "relative_intensity": 9, "raman_active": true, "kinetic_energy": "O 44%, Gd 35%, V 21%"}, {"frequency_cm-1": 184, "symmetry": "A (∥ b)", "relative_intensity": 0, "raman_active": true, "kinetic_energy": "O 96%", "motion": "bends V₂O₇ groups"}, {"frequency_cm-1": 213, "symmetry": "B (⊥ b)", "relative_intensity": 17, "raman_active": true, "kinetic_energy": "O 53%, Gd 31%, V 16%"}, {"frequency_cm-1": 237, "symmetry": "A (∥ b)", "relative_intensity": 0, "raman_active": true, "kinetic_energy": "O 78%", "motion": "turns V₂O₇ groups"}, {"frequency_cm-1": 251, "symmetry": "A (∥ b)", "relative_intensity": 0, "raman_active": true, "kinetic_energy": "O 67%, V 28%", "motion": "bends V₂O₇ groups"}, {"frequency_cm-1": 272, "symmetry": "A (∥ b)", "relative_intensity": 12, "raman_active": true, "kinetic_energy": "O 68%, V 16%, Gd 16%", "motion": "bends V₂O₇ groups"}, {"frequency_cm-1": 300, "symmetry": "B (⊥ b)", "relative_intensity": 0, "raman_active": true, "kinetic_energy": "O 55%, V 35%", "motion": "turns V₂O₇ groups"}, {"frequency_cm-1": 321, "symmetry": "B (⊥ b)", "relative_intensity": 14, "raman_active": true, "kinetic_energy": "O 70%, V 22%", "motion": "bends V₂O₇ groups"}, {"frequency_cm-1": 323, "symmetry": "A (∥ b)", "relative_intensity": 0, "raman_active": true, "kinetic_energy": "V 52%, O 48%", "motion": "bends V₂O₇ groups"}, {"frequency_cm-1": 362, "symmetry": "A (∥ b)", "relative_intensity": 0, "raman_active": true, "kinetic_energy": "O 67%, V 30%", "motion": "bends V₂O₇ groups"}, {"frequency_cm-1": 364, "symmetry": "B (⊥ b)", "relative_intensity": 10, "raman_active": true, "kinetic_energy": "O 94%", "motion": "bends V₂O₇ groups"}, {"frequency_cm-1": 373, "symmetry": "B (⊥ b)", "relative_intensity": 4, "raman_active": true, "kinetic_energy": "O 92%", "motion": "bends V₂O₇ groups"}, {"frequency_cm-1": 375, "symmetry": "A (∥ b)", "relative_intensity": 6, "raman_active": true, "kinetic_energy": "O 82%, V 18%", "motion": "bends V₂O₇ groups"}, {"frequency_cm-1": 399, "symmetry": "B (⊥ b)", "relative_intensity": 53, "raman_active": true, "kinetic_energy": "O 91%", "motion": "bends V₂O₇ groups"}, {"frequency_cm-1": 460, "symmetry": "A (∥ b)", "relative_intensity": 2, "raman_active": true, "kinetic_energy": "O 64%, V 36%", "motion": "bends V₂O₇ groups"}, {"frequency_cm-1": 474, "symmetry": "B (⊥ b)", "relative_intensity": 95, "raman_active": true, "kinetic_energy": "O 96%", "motion": "stretches V–O"}, {"frequency_cm-1": 508, "symmetry": "A (∥ b)", "relative_intensity": 6, "raman_active": true, "kinetic_energy": "O 95%", "motion": "bends V₂O₇ groups"}, {"frequency_cm-1": 523, "symmetry": "B (⊥ b)", "relative_intensity": 100, "raman_active": true, "kinetic_energy": "O 77%, V 22%", "motion": "stretches V–O antisymmetrically"}, {"frequency_cm-1": 628, "symmetry": "A (∥ b)", "relative_intensity": 63, "raman_active": true, "kinetic_energy": "O 75%, V 25%", "motion": "stretches V–O antisymmetrically"}, {"frequency_cm-1": 675, "symmetry": "B (⊥ b)", "relative_intensity": 11, "raman_active": true, "kinetic_energy": "O 75%, V 24%", "motion": "stretches V–O antisymmetrically"}, {"frequency_cm-1": 678, "symmetry": "A (∥ b)", "relative_intensity": 16, "raman_active": true, "kinetic_energy": "O 71%, V 29%", "motion": "stretches V–O antisymmetrically"}, {"frequency_cm-1": 715, "symmetry": "B (⊥ b)", "relative_intensity": 8, "raman_active": true, "kinetic_energy": "O 81%, V 19%", "motion": "stretches V–O antisymmetrically"}, {"frequency_cm-1": 789, "symmetry": "A (∥ b)", "relative_intensity": 0, "raman_active": true, "kinetic_energy": "O 95%", "motion": "stretches V–O symmetrically"}]}}, "structure": {"cell": {"a": 6.91, "b": 9.417, "c": 5.131, "beta": 101.19}, "sites": [["Gd", "2a", 0, 0, 0], ["Gd", "2a", 0, 0.3843, 0], ["V", "4c", 0.236, 0.6909, 0.4077], ["O", "2b", 0, 0.6897, 0.5], ["O", "4c", 0.0931, 0.1941, 0.2782], ["O", "4c", 0.2339, 0.5359, 0.2084], ["O", "4c", 0.236, 0.8526, 0.2179]], "relaxed_in": "r²SCAN+U (U = 1 eV on V)", "starting_structure": "a calculated one from the Alexandria database"}, "ground_state": {"method": "r²SCAN+U", "program": "dft", "energy_above_hull_meV_per_atom": 114, "magnetic_order": "ferrimagnetic", "kind_of_order_is_decided_in_this_method": false}, "notes_on_the_results": {"notes": ["For one entry of the Born tensor of the site O1, r²SCAN+U gives 1.80 e and HSE06 gives −4.18 e. So large a difference is rare in our runs, and either calculation's Born charges may be far off, as may any figure that rests on them.", "The second strongest line, at 474 cm⁻¹, is 95% as strong as the strongest, so a small error could make them change places. No line or strength counts as a value, since the structure is unstable.", "The Born charges, as means over directions and each element's atoms, are 4.51 for Gd, 4.31 for V and −2.52 for O. A line's dipole needn't follow from the mean Born charges, since their principal values run from 2.37 to 6.24 for V and from −5.89 to 2.12 for O.", "An imaginary frequency means that in r²SCAN+U the crystal would distort along that vibration. Moving the atoms along the vibration at 200i cm⁻¹ would lower the space group to P1.", "The remaining notes are on the crystal's structure and ground state.", "The crystal's relaxation began in space group C2/m with 11 atoms in the primitive cell, and didn't keep that symmetry.", "Another structure of this formula, one from the Materials Project in space group Fd-3m, lies 53 meV per atom below the crystal.", "The magnetic order is undecided, since the lowest states are too close to rank with confidence.", "The gap depends on the order: in r²SCAN+U and on the same k-points, another state, with opposed spins and no net moment, has a gap that is 0.16 eV wider."]}, "run_times": {"this_property": ["r²SCAN+U finite-difference Γ-point phonons with their ground state (11 atoms, 144 k-points, spin-polarised): 20 min on 16 vCPUs (AMD EPYC).", "r²SCAN+U single point with Berry-phase polarisation, 34 runs (11 atoms, 392 k-points, spin-polarised): 30 s to 1.9 min each on 16 vCPUs, summing to 35 min.", "HSE06 single point (11 atoms, 60 k-points, spin-polarised): 4.5 min on 16 vCPUs (AMD EPYC).", "HSE06 DFPT permittivity and Born charges with their ground state (11 atoms, 60 k-points, further k-points of its own for the field's response, spin-polarised): 7.5 min on 32 vCPUs (AMD EPYC).", "Together these used 20 vCPU-hours."]}}